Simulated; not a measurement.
{"material": "amorphous Al₆₂La₂₆Si₁₂ oxynitride with 17% N", "family": "amorphous high-κ oxides", "design": {"base": "Al", "second": "Si", "second_percent": 12, "third": "La", "third_percent": 26, "fourth": null, "fourth_percent": 0, "nitrogen": 17}, "nominal_atomic_percent": {"Al": 25.43, "La": 10.67, "N": 10.03, "O": 48.95, "Si": 4.92}, "method": "The learned potential PET-MAD-S 1.6 cooled 6 melts of about 100 atoms (starting temperature 3500 to 4100 K) at 77 to 91 K/ps, with its pressure corrected to DFT's, to 45% of their starting temperature, and then to 300 K in a few ps. r²SCAN+rVV10 then relaxed each glass's atoms and volume at 0 K. Springs kept the hot anions from pairing. So fast a quench leaves more disorder than a real glass has, and the composition may really crystallise or unmix. VASP then calculated the cells in r²SCAN+rVV10 at one k-point, without spin. A cell counts as relaxed if no force is over 0.15 eV/Å. A learned potential proposes how the ions follow a strain or a field, and directions in which it slides are pinned. That can leave one cell's modulus a fifth too high. The moduli are Voigt's averages, an upper bound. Neighbours are counted within 1.32 times the cation's usual distance to its three nearest anions, and their means are over the cations. The mean bond length averages each kind of bond's median. The formation energy is from the elements' crystals and molecules, whose runs had their own cutoff and k-meshes, with no correction. ε∞ and the Born charges are plain r²SCAN's. The spectrum is VASP's r²SCAN+U, with a U of 3 eV on La's 4f shell, in Dudarev's form. It is of independent electrons on a 2×2×2 mesh, with the empty bands raised by HSE06's shift from r²SCAN+U's levels. Tauc's line is fitted where α is 30,000 to 200,000 per cm, and no gap is given where it ends well below the cells' lowest transitions. The index is at 633 nm, from ε∞ in a finite field, with that spectrum's dispersion.", "check_against_measurements": {"summary": "Against measurements on dense films and bulk glasses of oxides and oxynitrides, this method's mean error, and its root-mean-square error in a change, were: density 1% low and 5% (45 cases); Young's modulus 18% low and 21% (29 cases); index 1% high and 3% (34 cases); dielectric constant κ 3% low and 37% (76 cases); Tauc gap 13% low and 23% (31 cases, and 1 with no value). Over amorphous materials of all sorts, they were 1% high and 2% for 50 bond lengths, and 1% high and 13% for 53 coordination numbers. No formation energy or thermal conductivity was compared. Those cases had no U on La, so the Tauc gap and the index with it haven't been compared with measurements.", "properties": {"density": {"bar": "met", "least_change_taken_as_resolved": "12%"}, "Young's modulus": {"bar": "missed, with an error in a change of 21% (23% among films), against a bar of 11% and 64% for predicting no change", "least_change_taken_as_resolved": "26%"}, "refractive index": {"bar": "missed, with an error in a change of 4.1% among films, against a bar of 3.5% and 19% for predicting no change", "least_change_taken_as_resolved": "7%"}, "dielectric constant κ": {"bar": "missed, with an error in a change of 37% (45% among films), against a bar of 15% and 90% for predicting no change", "least_change_taken_as_resolved": "57%"}, "Tauc gap": {"bar": "missed, with an error in a change of 23%, against a bar of 9% and 39% for predicting no change", "least_change_taken_as_resolved": "26%"}, "mean bond length": {"bar": "missed, with an error in a change of 2.7% among films, against a bar of 2% and 22% for predicting no change", "least_change_taken_as_resolved": "4%"}, "mean coordination number": {"bar": "missed, with an error in a change of 13% (15% among films), against a bar of 10% and 69% for predicting no change", "least_change_taken_as_resolved": "17%"}}}, "density_g_per_cm3": {"mean": 4.145, "standard_error": 0.047, "cells": 6}, "youngs_modulus_gpa": {"mean": 112.674, "standard_error": 2.997, "cells": 6}, "refractive_index": {"mean": 1.853, "standard_error": 0.012, "cells": 4}, "static_dielectric_constant": {"mean": 13.301, "standard_error": 0.538, "cells": 4}, "tauc_gap_ev": {"mean": 5.095, "standard_error": 0.031, "cells": 4}, "mean_coordination": {"mean": 4.98, "standard_error": 0.086, "cells": 6}, "mean_bond_length_angstrom": {"mean": 2.063, "standard_error": 0.01, "cells": 6}, "formation_energy_ev_per_atom": {"mean": -2.998, "standard_error": 0.005, "cells": 6}, "reuss_lower_bound_on_youngs_modulus_gpa": 102.943, "neighbours": {"Al": {"N": {"number": 0.961, "median_distance_angstrom": 1.859}, "O": {"number": 3.309, "median_distance_angstrom": 1.791}}, "La": {"N": {"number": 0.812, "median_distance_angstrom": 2.58}, "O": {"number": 6.312, "median_distance_angstrom": 2.526}}, "N": {"Al": {"number": 2.433, "median_distance_angstrom": 1.859}, "La": {"number": 0.867, "median_distance_angstrom": 2.58}, "Si": {"number": 0.6, "median_distance_angstrom": 1.708}}, "O": {"Al": {"number": 1.711, "median_distance_angstrom": 1.791}, "La": {"number": 1.374, "median_distance_angstrom": 2.526}, "Si": {"number": 0.286, "median_distance_angstrom": 1.648}}, "Si": {"N": {"number": 1.2, "median_distance_angstrom": 1.708}, "O": {"number": 2.8, "median_distance_angstrom": 1.648}}}, "spectrum": {"note": "Near and below the gap it includes the defect states that so fast a quench leaves.", "photon_energy_ev": [4.1, 4.6, 5.1, 5.6, 6.1, 6.6, 7.1, 7.6, 8.1], "epsilon_2": [0.0, 0.005, 0.038, 0.178, 0.481, 0.975, 1.677, 2.381, 3.054]}, "notes_on_the_results": {"remarks": ["HSE06's highest filled and lowest empty levels at Γ, which may be a defect's, lie 4.33, 4.88, 4.47, 4.58 eV apart in the cells. It puts the six levels on each side of the gap 0.99 eV further apart, on average, than r²SCAN+U does.", "Tauc's line is fitted to the cells' mean r²SCAN+U spectrum of independent electrons, raised by that much, where α is 30,000 to 200,000 cm⁻¹. α first reaches 10,000 cm⁻¹ at 5.30 eV and 100,000 cm⁻¹ at 6.35 eV.", "The cells' own indices are 1.884, 1.828, 1.857, 1.844, and those cells' mean density is 4.163 g/cm³."]}, "run_times": ["melt and quench on the learned potential PET-MAD-S 1.6 (with VASP's single points, to correct its pressure), 6 runs (100 atoms): 5,595 to 5,820 s each on 4 vCPUs (AMD EPYC).", "r²SCAN+rVV10 relaxation in VASP, 6 runs (100 atoms): 331 to 1,004 s each on 16 vCPUs (AMD EPYC).", "r²SCAN response to a field in VASP, 4 runs (100 atoms): 2,349 to 2,676 s each on 16 vCPUs (AMD EPYC).", "r²SCAN+rVV10 force constants in VASP, 4 runs (100 atoms): 669 to 1,006 s each on 16 vCPUs (AMD EPYC, Intel Xeon).", "r²SCAN+rVV10 elastic constants in VASP, 6 runs (100 atoms): 816 to 1,678 s each on 16 vCPUs (AMD EPYC, Intel Xeon).", "HSE06 levels in VASP, 4 runs (100 atoms): 192 to 321 s each on 16 vCPUs (AMD EPYC).", "r²SCAN+U levels in VASP, 4 runs (100 atoms): 122 to 179 s each on 4 vCPUs (AMD EPYC).", "r²SCAN+U optical spectrum in VASP, 4 runs (100 atoms): 484 to 714 s each on 16 vCPUs (AMD EPYC)."]}